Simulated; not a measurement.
{"formula": "Zr2CuAl2", "space_group": "C2/m", "property": "orbital make-up of the electronic states", "method": {"name": "r²SCAN, with Löwdin's projections of the states", "program": "our DFT code", "known_error": "In our tests on 61 crystals, our DFT code and VASP agreed within 0.05 eV on a centre and 1 point on a share nine times in ten, but another choice of orbitals often changes a share by 10 to 60% of itself, and typically moves a centre by 0.1 eV, or by 0.3 for an early metal's d and 0.7 for a metal's p."}, "notes": ["Our DFT code projects the states on free atoms' orbitals, made orthogonal by Löwdin's method, and our own script averages over energy, so counts and shares are approximate.", "A shell's centre is the mean energy of the middle 80% of its filled states, over all its element's atoms, and its marks are the means around their 10% and 90% points. Its count includes its share of the bonds, so a formally empty shell has one too.", "Energies are from the Fermi level, and states are counted down to −12 eV, or −17 for Zr 4d and Al 3p. A shell may have gaps between its marks, so its centre is a mean and needn't be a level. Weight in a distant band can pull a mark far out, and the centre too.", "Densities of states are of both spins, and are converged to about 5%, except beside narrow peaks and in dips. Those at the Fermi level are averaged over about 0.1 eV, so beside a steep edge they take in its tail.", "The rest of the states lies in shells that aren't named, such as most elements' outer s, or in no orbital, as between the atoms. Most metals' empty p shells aren't projected on, so their neighbours' counts and shares take in part of that weight."], "values": {"filled_shells": {"Zr 4d": {"electrons_per_atom": 3.1, "centre_eV": -1.5, "lower_mark_eV": -4.6, "upper_mark_eV": -0.3}, "Cu 3d": {"electrons_per_atom": 9.7, "centre_eV": -3.51, "lower_mark_eV": -4.1, "upper_mark_eV": -2.7}, "Al 3p": {"electrons_per_atom": 2.5, "centre_eV": -2.29, "lower_mark_eV": -5.5, "upper_mark_eV": -0.5}}, "states_at_the_fermi_level_per_eV_per_atom": 0.46, "mean_states_per_eV_per_atom_in_ranges_from_the_fermi_level": {"−1.5 to 0 eV": 0.88, "−0.3 to 0 eV": 0.67, "0 to 0.3 eV": 0.44, "0 to 1.5 eV": 0.47}, "shares_at_the_fermi_level_percent": {"Zr 4d": 70, "Al 3p": 18, "Cu 3d": 5, "the rest": 7}, "states_at_the_fermi_level_per_eV_per_atom_of_its_element": {"Zr 4d": 0.8, "Cu 3d": 0.11, "Al 3p": 0.21}}, "structure": {"cell": {"a": 10.06, "b": 4.127, "c": 9.78, "beta": 117.23}, "sites": [["Zr", "4i", 0.0019, 0, 0.177], ["Zr", "4i", 0.1814, 0, 0.598], ["Cu", "4i", 0.2788, 0, 0.1565], ["Al", "4i", 0.3501, 0, 0.9389], ["Al", "4i", 0.4778, 0, 0.6202]], "relaxed_in": "r²SCAN", "starting_structure": "a calculated one from the Alexandria database"}, "ground_state": {"method": "r²SCAN", "program": "our DFT code", "energy_above_hull_meV_per_atom": 48, "magnetic_order": "none"}, "notes_on_the_results": {"notes": ["Within 1.5 eV of the Fermi level the density of states, per eV and atom and averaged over about 0.1 eV, is highest (1.08) at −0.40 eV. It stays above half of that from −1.83 to −0.08 eV, which reaches beyond those 1.5 eV. Within 1.5 eV of the Fermi level it is lowest (0.28) at +1.30 eV."]}, "run_times": {"this_property": ["Our DFT code, r²SCAN single point with density of states (10 atoms, 10×10×10 k-mesh, 18×18×18 k-mesh for the density of states): 83 s on 16 vCPUs (AMD EPYC)."]}}